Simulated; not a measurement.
{"film": "amorphous In–Ga–Zn oxide (In:Ga:Zn = 10:1:1)", "defect": "one added H", "method": "Plane-wave PAW DFT in VASP 6.6.1, with the potentials In_d, Ga_d_GW, Zn, O and H, at 450 eV, in a periodic amorphous cell of about 72 metal atoms, made self-consistent at the one k-point (¼, ¼, ¼). Each run begins with a rough one in PBEsol, which in a charged cell gives a BRMIX warning, as it starts from neutral atoms. Every run is a single point at a structure that r²SCAN relaxed in our DFT code, in a cell that a learned potential had quenched. A defect's structure is a minimum from a search about one site. It needn't be the lowest there, nor its charge the stable one. The cell has one defect for about 100 O, and a uniform background cancels any charge. Its O are matched to the perfect film's by the least movement, which also names any vacant site, and a distance from the defect is from the nearest of that site and its H. r²SCAN and LAK are meta-GGAs, and HSE06 is a screened hybrid. A shift is a core electron's binding energy, as XPS sees it, less its element's mean in the perfect cell. An initial-state shift has no hole, and is that of the depth of r²SCAN's 1s level, for the metals too. A shift with the hole comes from the cost in total energy of taking an electron from one atom's O 1s, In 3d, Ga 2p or Zn 2p shell and out of the cell, while the valence electrons relax, without spin, and the atoms and the other core electrons are held. That cost less the 1s level's depth is set against its mean over eight O, or two atoms of that metal, drawn at random from the perfect cell, and the difference is added to the initial-state shift. A defect's cell is aligned with the perfect one on the levels of the half of the atoms that lie furthest from the defect. The atoms described are any hydroxyl's O, the nearest metal to any H on metal and, where electrons are trapped, the nearby metal or pair of metals whose spheres gain most s electrons in r²SCAN. Beside an H, those must also match the metals that hold the electrons in our DFT code. If that leaves no O or no metal, the most changed one is added, which is that within 4 Å whose 1s level the defect moves most, up or down. In, Ga and Zn count as bonded to O within 2.65, 2.35 and 2.5 Å, and to H within 2.45, 2.2 and 2.25, and H to O within 1.3.", "film's_making": "The film is modelled by 7 cubic, periodic and stoichiometric cells of 177 atoms, with no surface and no hydrogen of their own. A learned potential cooled each from a melt, at 30 K/ps from 1,900 to 700 K, at no pressure. Most compositions were cooled more slowly, but those like this one then tend to crystallise. 1 more of this film's cells was dropped for beginning to crystallise. r²SCAN relaxed the cells to zero pressure, though a cube keeps a shear stress of about 1 GPa, and aged them: it put a vacancy (neutral, and +2) or a proton at each O, or a hydride beside each metal atom, relaxed, undid that and relaxed again, and kept any form that was over 0.04 eV lower with no O–O or metal–metal bond. A wider search can still find lower ones. A sputtered or ALD film isn't made so, and its structure may differ.", "known_errors": "An initial-state shift can have the wrong sign beside a defect: in our first 450 or so defects, r²SCAN's hole added 0.4 to 1.0 eV at a hydroxyl, and took 0.3 to 1.0 eV from a metal with trapped electrons, 0.2 ± 0.1 from a hydride's metal and 0.1 ± 0.2 from an O beside a vacancy. Beside a charged defect that was alone, with no free carriers, the shifts would be roughly 0.2 eV higher for each positive charge and lower for each negative one, which can be 100% of them, and that isn't added. The few drawn atoms leave the zero of the shifts with a hole unsure by about 0.04 eV, or 8% of a shift of 0.5 eV. In five defects' cells, a cutoff of 600 eV or four k-points moved r²SCAN's shifts by at most 0.01 eV, or 2% of their mean size. Between gases, such shifts were within about 5% of those of PySCF with all electrons, though each metal had only two or three gases. No larger cell was tried, and no second code has repeated a film.", "lab_check": "Against hydroxyls' measured O 1s shifts in eight crystalline hydroxides and oxyhydroxides, r²SCAN's were 14% (0.16 eV) off on average, mostly too small, which passes our bar of 25%. LAK's and HSE06's were 12% off. In amorphous InGaZnO₄, ZnGa₂O₄ and ZnAl₂O₄, seven separations of O 1s from a metal's line, less the same in that metal's own oxide, were 92% (0.23 eV) off in r²SCAN, which misses that bar, though the sources themselves scatter by 0.1 to 0.3 eV. The shifts of metal–metal bonds in GaSe and InSe had the right sign and were 33% too small, but are too few for a test. No shift at a vacancy or a hydride was checked.", "series": "XPS shifts: added H atoms in amorphous In–Ga–Zn oxide (In:Ga:Zn = 10:1:1)", "cell": {"name": "cell 3, site 85", "atoms_with_no_defect": "In60 Ga6 Zn6 O105", "side_Å": 13.24, "film's_density_g/cm³": 6.57}, "charge": "+1", "hydrogen_is": "a hydroxyl", "atoms_within_4_Å_of_the_defect_or_described_below,_by_their_numbers_in_this_cell,_xyz_in_Å": "H 177: 0.00 0.00 0.00; O 85: -0.70 0.59 0.30; O 97: 0.60 -1.93 -1.08; O 147: 0.74 1.29 -1.97; O 79: 1.33 -0.84 1.94; In 31: 0.28 2.50 -0.30; In 28: -0.70 -0.57 2.41; In 41: -0.17 -0.43 -2.57; In 18: -2.88 -0.15 -0.21; O 106: -2.12 -1.63 1.21; O 133: -1.94 -1.27 -1.82; O 129: 1.87 2.16 1.11; In 39: 1.90 -2.45 0.53; In 3: -1.34 -2.86 -0.49; O 95: -0.83 1.45 3.11; O 167: 3.47 -0.94 0.08; In 50: 3.07 0.48 1.88; O 162: -0.59 3.56 1.31; O 119: -3.25 1.42 -1.54; O 89: -3.48 1.26 1.17; O 153: -0.05 -3.85 0.90", "atoms": [{"line": "O 1s of atom 85", "is": "a hydroxyl's O", "neighbours_(and_how_many_O_each_metal_has)": "In at 2.23 Å (6 O), In at 2.35 Å (6 O), In at 2.41 Å (6 O); H at 0.971 Å", "from_the_defect_Å": 0.97, "in_the_perfect_film": "In at 2.15 Å (6 O), In at 2.17 Å (5 O), In at 2.26 Å (6 O), In at 2.42 Å (6 O)", "moved_from_there_Å": 0.33, "initial-state_shift_in_r²SCAN_eV": 0.71, "of_which_the_change_from_the_perfect_film_eV": 0.98, "shift_with_the_hole_eV": {"r²SCAN": 1.45, "LAK": 1.63, "HSE06": 1.44}}, {"line": "In 3d of atom 50", "is": "the most changed metal within 4 Å", "neighbours": "O at 2.15, 2.18, 2.20, 2.20, 2.28 and 2.32 Å; nearest metal In at 3.18 Å", "from_the_defect_Å": 3.63, "in_the_perfect_film": "O at 2.15, 2.18, 2.19, 2.24, 2.30 and 2.32 Å; nearest metal In at 3.18 Å", "moved_from_there_Å": 0.02, "initial-state_shift_in_r²SCAN_eV": -0.04, "of_which_the_change_from_the_perfect_film_eV": -0.22, "shift_with_the_hole_eV": {"r²SCAN": -0.09, "LAK": -0.07, "HSE06": -0.09}}], "other_atoms_within_4_Å": {"columns": "the atom (and its neighbours), its distance from the defect in Å, its initial-state shift in r²SCAN, and the change in that from the perfect film, in eV", "rows": ["O 97 (In4) 2.29 0.06 0.10", "O 147 (In3) 2.47 0.07 0.07", "O 79 (In3Zn) 2.50 0.04 -0.45", "In 31 (6 O) 2.54 -0.01 0.13", "In 28 (6 O, was 5 O) 2.58 0.37 0.00", "In 41 (5 O, was 6 O) 2.61 0.15 0.16", "In 18 (6 O) 2.89 -0.16 0.21", "O 106 (In4) 2.93 0.34 -0.08", "O 133 (In4) 2.95 0.33 0.19", "O 129 (In4) 3.06 -0.04 -0.12", "In 39 (6 O) 3.14 -0.08 -0.11", "In 3 (6 O) 3.20 0.04 0.04", "O 95 (In4) 3.53 0.35 -0.17", "O 167 (In4) 3.60 -0.20 -0.19", "O 162 (In4) 3.84 0.26 0.10", "O 119 (In4) 3.86 -0.25 -0.05", "O 89 (In3) 3.88 -0.56 -0.02", "O 153 (In3Zn) 3.96 0.28 0.03"]}, "initial-state_shifts_in_r²SCAN_of_the_cell's_104_O_other_than_a_hydroxyl's": {"mean_change_from_the_perfect_film_of_the_12_within_4_Å_eV": -0.05, "greatest_eV": {"here": 1.24, "at_the_same_sites_in_the_perfect_film": 1.23}, "number_over_+0.8_eV": {"here": 2, "at_the_same_sites_in_the_perfect_film": 1}}, "rough_addition_to_the_shifts_beside_the_defect_if_it_were_alone,_with_no_background_or_free_carriers,_as_a_point_charge_in_the_film's_calculated_static_permittivity_eV": 0.17, "mean_seconds_for_one_hole_on_16_vCPUs,_with_the_last_two_starting_from_r²SCAN's_orbitals": {"the start in PBEsol": 346, "r²SCAN": 534, "LAK": 746, "HSE06": 2912}, "run_times": ["r²SCAN ground state, with core levels and field gradients, in VASP, 2 runs (177 to 178 atoms): 654 to 698 s each on 16 vCPUs (AMD EPYC).", "single points with a core hole in r²SCAN, then LAK, then HSE06, in VASP, 2 runs (178 atoms): 4,396 to 4,682 s each on 16 vCPUs (AMD EPYC).", "LAK ground state, with core levels and field gradients, in VASP (178 atoms): 663 s on 16 vCPUs (AMD EPYC).", "HSE06 ground state, with core levels and field gradients, in VASP (178 atoms): 3,234 s on 16 vCPUs (AMD EPYC)."]}